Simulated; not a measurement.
{"formula": "Sr2FeAlO6", "space_group": "P4/mmm", "property": "plasma frequency and Fermi velocity", "method": {"name": "r²SCAN+U (U = 2.5 eV on Fe)", "program": "The DFT code and BoltzTraP2 26.3.1", "known_error": "In our tests on 28 metals, its plasma frequencies missed the measured ones by 13% in the median and were mostly too high, most of all in the magnets Fe and FeSn, at 1.7 and 2.6 times the measured."}, "notes": ["BoltzTraP2 interpolated the bands from 175 irreducible k-points. The sums over the Fermi surface are at 300 K, without spin–orbit coupling. The plasma frequency is Drude's, unscreened. All electrons are taken to have one mean free path λ, which isn't calculated. Correlations that make electrons heavier are left out.", "These figures depend on the U, and this method can leave a real Mott insulator metallic.", "These are the figures of the magnetic order that is given, and can change much with that order.", "The remaining notes are on the crystal's structure and ground state.", "r²SCAN+U can choose the wrong magnetic order, or give one to a crystal that really has none."], "caution": "The crystal's structure or ground state is in some doubt; see the notes after the results.", "structure": {"cell": {"a": 3.811, "c": 7.618}, "sites": [["Sr", "2g", 0, 0, 0.2532], ["Fe", "1c", 0.5, 0.5, 0], ["Al", "1d", 0.5, 0.5, 0.5], ["O", "2e", 0, 0.5, 0.5], ["O", "2f", 0, 0.5, 0], ["O", "2h", 0.5, 0.5, 0.2433]], "relaxed_in": "r²SCAN+U (U = 2.5 eV on Fe)", "starting_structure": "a calculated one, made by putting other elements into a structure from the Materials Project or the Crystallography Open Database and relaxing it with the learned potential PET-OMat"}, "values": {"plasma_frequency_eV": 2.92, "rms_fermi_velocity_1e5_m_per_s": 3.66, "resistivity_times_mean_free_path_1e-16_ohm_m2": 24.7, "lowest_plasma_frequency_eV": 1.81, "highest_plasma_frequency_eV": 3.35, "resistivity_times_mean_free_path_along_best_axis_1e-16_ohm_m2": 20.7, "resistivity_times_mean_free_path_along_worst_axis_1e-16_ohm_m2": 39.9, "spin_polarisation_of_current_percent": 32}, "ground_state": {"method": "r²SCAN+U", "program": "dft", "energy_above_hull_meV_per_atom": 42, "magnetic_order": "ferromagnetic"}, "notes_on_the_results": {"notes": ["The plasma frequency is 3.35 eV in the ab plane and 1.81 along c, with a root mean square of 2.92.", "The resistivity times λ is 20.7 × 10⁻¹⁶ Ω m² in the ab plane and 39.9 along c, with a harmonic mean of 24.7.", "The mean plasma frequency is 2.38 eV for the majority spin and 1.70 eV for the minority spin, which add in squares. In these sums the two spins have 0.08 and 0.20 states per eV and atom, with root-mean-square velocities of 5.62 and 2.51 × 10⁵ m/s. With one relaxation time, the current's spin polarisation is 32%, in favour of the majority spin.", "The remaining notes are on the crystal's structure and ground state.", "The crystal comes out as a metal with its U, which suits insulators: a U favours moments, and an order of charges or orbitals that would open a gap can be missed."]}, "run_times": {"this_property": ["r²SCAN+U single point with band energies, 3 runs (10 atoms, 784 k-points, spin-polarised): from 27 s (bands at 320 k-points) to 32 s (bands at 175 k-points) on 16 vCPUs (AMD EPYC), summing to 89 s.", "BoltzTraP2, band interpolation and Boltzmann transport, 2 runs (10 atoms): 8 s (11 bands, 75 irreducible k-points) and 8 s (12 bands, 175 irreducible k-points) on 4 vCPUs (Intel Xeon).", "Together these used 25 vCPU-minutes."]}}